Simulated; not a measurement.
{"formula": "MgHgSe2", "space_group": "P3m1", "property": "phonon spectrum", "method": {"name": "harmonic phonons by finite displacements in r²SCAN+rVV10", "program": "The DFT code for the forces and phonopy 4.13 for the dynamical matrices, with our own scripts for the force constants, their interpolation and the sums", "known_error": "In our tests of r²SCAN on insulators without moments, the highest optical frequency at Γ, without any longitudinal shift, was typically 1.3% from the measured one (91 crystals) and the entropy at 298 K 1.2% (62), with nine in ten within about 6 and 4%, but one soft polar mode was 30% too low. Those tests had phonopy's usual interpolation, and not this one, which hasn't been tested against measurement. It's least sure for the softest sound waves, which it can make too stiff or too soft, and so for the displacements, above all in layers, chains or molecules."}, "notes": ["The force constants are from frozen waves at 4 distinct wavevectors, on a superlattice that is at least 8 Å across.", "The LO–TO splitting is from Born charges and ε∞ found by perturbation theory with r²SCAN.", "The optical frequencies at Γ are without the shift of the longitudinal modes.", "On a superlattice under 10 Å across the displacements may be off by 5% or more, since it has few of the long waves on which they rest.", "The sums over the modes are given whether or not the crystal survives to each temperature, and leave out anharmonicity and thermal expansion.", "An instability between the calculated wavevectors could be missed, as could a weak one to a uniform strain.", "The Debye temperature is that of a Debye spectrum with the same mean frequency, and can lie far from the usual one, which rests on the sound waves.", "The values leave out spin–orbit coupling.", "The remaining notes are on the crystal's structure and ground state.", "Without spin–orbit coupling, a narrow gap in r²SCAN+rVV10 of a compound of Sb, Te, Hg or Tl can be too wide as well as too narrow."], "values": {"has_imaginary_modes": false, "highest_frequency_cm-1": 308, "optical_frequencies_at_gamma_cm-1": [31, 31, 116, 138, 138, 171, 271, 276, 276], "highest_longitudinal_frequency_at_gamma_cm-1": 308, "frequencies_at_zone_boundary_cm-1": {"M": [14, 33, 62, 63, 121, 150, 159, 166, 180, 262, 270, 290], "L": [18, 24, 46, 69, 123, 155, 159, 169, 178, 262, 269, 300], "A": [19, 19, 38, 38, 63, 120, 136, 136, 176, 276, 276, 307]}, "dispersion_cm-1": {"(ζ, 0, 0)": {"ζ = 0": [0, 0, 0, 31, 34, 116, 138, 159, 171, 271, 276, 298], "ζ = 1/8*": [12, 17, 33, 38, 63, 118, 141, 161, 171, 269, 275, 297], "ζ = 1/4*": [15, 30, 52, 52, 102, 126, 149, 163, 173, 265, 273, 295], "ζ = 3/8*": [15, 34, 60, 60, 117, 144, 156, 163, 178, 262, 271, 291], "ζ = 1/2": [14, 33, 62, 63, 121, 150, 159, 166, 180, 262, 270, 290]}, "(ζ, ζ, 0)": {"ζ = 0": [0, 0, 0, 31, 34, 116, 138, 159, 171, 271, 276, 298], "ζ = 1/6*": [27, 31, 51, 68, 106, 129, 153, 162, 173, 264, 274, 292], "ζ = 1/4*": [30, 39, 56, 93, 118, 144, 159, 165, 176, 262, 271, 288], "ζ = 1/3*": [28, 50, 51, 107, 122, 149, 158, 170, 174, 262, 268, 287], "ζ = 1/2": [14, 33, 62, 63, 121, 150, 159, 166, 180, 262, 270, 290]}, "(0, 0, ζ)": {"ζ = 0": [0, 0, 0, 31, 31, 127, 138, 138, 179, 276, 276, 308], "ζ = 1/8*": [8, 8, 22, 32, 32, 126, 138, 138, 178, 276, 276, 308], "ζ = 1/4*": [15, 15, 34, 34, 42, 124, 137, 137, 177, 276, 276, 307], "ζ = 3/8*": [18, 18, 37, 37, 57, 122, 137, 137, 176, 276, 276, 307], "ζ = 1/2": [19, 19, 38, 38, 63, 120, 136, 136, 176, 276, 276, 307]}}, "density_of_states": {"bin_width_cm-1": 20, "percent_of_modes": [5, 12, 10, 4, 3, 5, 6, 13, 16, 0, 0, 0, 0, 16, 9, 0]}, "mean_frequency_cm-1": 145, "mean_frequency_by_element_cm-1": {"Mg": 243, "Hg": 60, "Se": 139}, "debye_temperature_of_the_mean_frequency_K": 278, "widest_gap_cm-1": 82, "branch_groups": [{"branches": 9, "range_cm-1": [0, 180], "kinetic_energy_percent": {"Se": 61, "Hg": 33}}, {"branches": 3, "range_cm-1": [262, 308], "kinetic_energy_percent": {"Mg": 82, "Se": 18}}], "zero_point_energy_meV_per_atom": 27.0, "vibrational_free_energy_meV_per_atom": {"50 K": 25, "100 K": 18, "200 K": -10, "298 K": -48, "600 K": -208, "1000 K": -479}, "vibrational_entropy_J_per_K_mol_atoms": {"50 K": 9.3, "100 K": 18.7, "200 K": 32.6, "298 K": 41.7, "600 K": 58.7, "1000 K": 71.3}, "isochoric_heat_capacity_J_per_K_mol_atoms": {"50 K": 10.2, "100 K": 17.1, "200 K": 22.2, "298 K": 23.6, "600 K": 24.6, "1000 K": 24.8}, "isochoric_specific_heat_at_298_K_J_per_g_K": 0.247, "mean_on_site_force_constant_N_per_m": {"Mg": 93, "Hg": 72, "Se": 109}, "rms_displacement_along_one_axis_at_298_K_Å": {"Mg": 0.145, "Hg": 0.202, "Se": 0.147}, "rms_displacement_along_one_axis_at_0_K_Å": {"Mg": 0.063, "Hg": 0.049, "Se": 0.048}, "rms_displacement_by_axis_at_298_K_Å": {"Mg": {"c": 0.158, "perpendicular to c": 0.138}, "Hg": {"c": 0.208, "perpendicular to c": 0.2}, "Se": {"c": 0.15, "perpendicular to c": 0.145}}}, "structure": {"cell": {"a": 4.279, "c": 6.94}, "sites": [["Mg", "1a", 0, 0, 0], ["Hg", "1b", "1/3", "2/3", 0.4892], ["Se", "1a", 0, 0, 0.6283], ["Se", "1b", "1/3", "2/3", 0.106]], "relaxed_in": "r²SCAN+rVV10", "starting_structure": "a calculated one from the Open Quantum Materials Database"}, "ground_state": {"method": "r²SCAN+rVV10", "program": "dft", "energy_above_hull_meV_per_atom": 38, "magnetic_order": "none"}, "notes_on_the_results": {"notes": ["For the interpolation, each force constant, apart from the dipoles' part, which is summed by Ewald's method, is shared among its pair's periodic images, with weights that fall as the seventh power of their distance, and the shares are then adjusted to meet Born and Huang's conditions of rotational invariance and zero stress. That leaves the modes at the superlattice's own wavevectors as they were calculated.", "The zone's boundary is listed only where a wave doubles the cell. The softest mode there has 83% of its kinetic energy on Hg and 17% on Se, and moves the atoms mostly perpendicular to c. Hg moves furthest.", "The dispersion's lines are in the reciprocal axes of the conventional cell, and run from Γ up to the wave that doubles the primitive cell. A point with * is interpolated, which is least sure for the lowest branches, and can make a real mode imaginary, or an imaginary one real. At ζ = 0 the longitudinal modes have their shift for that direction. On a superlattice under 10 Å across, a low mode with * can be off by half or more, as one was in our test of HfVGe."]}, "run_times": {"this_property": ["r²SCAN+rVV10 single point (4 atoms, 576 k-points): 14 s on 4 vCPUs (AMD EPYC).", "r²SCAN+rVV10 single point, 28 runs: from 10 s (4 atoms, 576 k-points) to 35 s (8 atoms, 288 k-points) on 16 vCPUs (AMD EPYC), summing to 9.7 min.", "r²SCAN DFPT permittivity and Born charges with their ground state (4 atoms, 450 k-points, further k-points of its own for the field's response): 24 s on 16 vCPUs (AMD EPYC).", "phonopy, phonon spectrum and thermal properties from given force constants (4 atoms): 2 s on 4 vCPUs (AMD EPYC).", "phonopy, phonon spectrum and thermal properties from given force constants (4 atoms): 3 s on 1 vCPU (Intel Xeon).", "phonopy, phonon density of states from given force constants (4 atoms): 1 s on 1 vCPU (Intel Xeon).", "phonopy, phonon dispersion from given force constants (4 atoms): 1 s on 1 vCPU (Intel Xeon).", "Together these used 2.7 vCPU-hours."]}}